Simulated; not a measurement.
{"subject": "Segregation of N as an interstitial to the coincidence interface of Si-terminated CoSi2(111) with Si-terminated 3C-SiC(111)", "series": ["Guests as interstitials at the coincidence interface of Si-terminated CoSi2(111) with Si-terminated 3C-SiC(111), in which the guest changes", "N as an interstitial at the interfaces of CoSi2 (fluorite), in which the other material or the faces that meet changes"], "method": "Plane-wave PAW r²SCAN, at a cutoff of 510 eV, with no spin–orbit coupling, zero-point energy or entropy. The periodic cell has 212 sites and one guest for every 1.10 nm² of the interface, 11.3 Å from its images. Its size is fixed, and its second interface, whose atoms are held, is 12.5 Å away across the CoSi2. The learned potential PET-MAD proposed forms at the interface from 66 starts. r²SCAN relaxed 6 of those forms, mostly the likeliest to be lowest. The perfect crystal, in a cell of 96 sites, was searched likewise. The potential also started the guest on the host's sites, with that atom pushed into a hole or onto the face, and in further holes. Forms that DFT found lower from those are included. Throughout, the perfect crystal included, the guest is an added atom. It may prefer another sort of site, which isn't compared here. A guest beside a vacancy wasn't tried, and a large one may lie lower there. Nor was it tried on the sites of the SiC or inside that, where it may lie lower. Relaxations ran to 0.015 eV/Å, looser than the program's default, on 4 k-points with a Gaussian smearing of 0.25 eV. Each energy is a single point on 25 k-points, at a smearing of 0.15 eV, with a search for lower electronic states, extrapolated to no smearing. In those the program solves a few k-points and interpolates to the rest, which isn't its default, and the search's trials take a coarser mesh. The other cells' meshes are about as dense. The other methods are such single points on r²SCAN's lowest structures, scaled to their own volume of CoSi2: PBEsol (480 eV, lengths × 0.9993) and RPBE (480 eV, lengths × 1.0144). Neighbours are an element's atoms up to 1.25 times as far as its nearest. A segregation energy is a form's energy less that of the guest's lowest form in the perfect crystal, so a negative one means that the interface binds it. The perfect crystal's lowest form was also relaxed in r²SCAN in a cell of 324 sites. That changes its lowest energy by -0.11 eV in r²SCAN, and the segregation energies count from there. PBEsol and RPBE take r²SCAN's change. Whether the guest would dissolve or precipitate isn't tested.", "known_errors": "In our tests on 6 cases at interfaces, twice the area moved the lowest segregation energy by 0.04 eV on average (8% of the mean size, and at most 0.11 eV), and the change in the work of separation by 0.07 eV on average (8% of the mean size, and at most 0.18 eV). Harder searches on other potentials found a form over 0.05 eV lower, in the bulk or at the interface, in none of 20 random cases, and on the faces in 4 of 20. None of those tests had a compound wire or SiO2. An added guest in a conducting compound has many forms. ", "lab_check": "Too few measurements could be compared to pass or fail our segregation energies at interfaces. Against the only one, a loosely measured enthalpy at Al's interface with Al₂O₃, r²SCAN bound the guest too weakly, by 57% of the measured size.", "clean_interface": {"method": "r²SCAN", "surface_cells_of_wire_and_partner": [9, 13], "angle_between_their_shortest_lattice_vectors_deg": 13.9, "wire_strain_percent": 0, "partner_principal_strains_percent": [1.5, 1.5], "wire_thickness_A": 12.5, "partner_thickness_A": 10.2, "wire_atoms_in_a_full_layer": 27, "wire_atoms_added_at_the_interface": 0, "wires_outer_layers": [{"atoms": 27, "spacing_from_the_partners_first_layer_A": 2.81}], "pairs_across_the_interface": {"Co-C": {"shortest_A": 3.48}, "Co-Si": {"shortest_A": 2.53, "within_2.84_A": {"pairs_per_nm2": 5.4, "mean_A": 2.58}}, "Si-C": {"shortest_A": 2.94}, "Si-Si": {"shortest_A": 2.36, "within_2.66_A": {"pairs_per_nm2": 8.2, "mean_A": 2.46}}}, "a_layer_of_the_wire": "It has 3 planes, over which its values are means. The outermost plane is 2.18 Å from the partner's first layer.", "work_of_separation_J_m2": 2.98, "work_of_parting_one_layer_within_the_wire_J_m2": 3.09, "found_by": "learned potentials' searches over translations and the number of the wire's formula units, with the lowest forms relaxed in r²SCAN. The orientation and termination were chosen, and the interface was kept sharp."}, "in_the_perfect_crystal": [{"form": "near a site of Co, whose atom it has pushed into a hole", "r²SCAN": {"site_without_the_guest": {"neighbours": "8 Si at a mean 2.30 Å", "Voronoi_volume_A3": 10.6}, "guest_to_the_pushed_atom_A": 3.38, "guest_off_that_site_A": 0.86, "guest_to_neighbours_A": {"Si": [1.92, 1.92, 1.92, 1.92]}, "guest_Voronoi_volume_A3": 11.3, "largest_move_of_the_host_but_for_the_pushed_atom_A": 0.18, "guest_Bader_charge_e": -2.34}}, {"form": "interstitial", "r²SCAN": {"nearest_site_of_the_clean_cell_A": 1.33, "guest_to_neighbours_A": {"Si": [1.66, 1.66], "Co": [1.92, 1.92]}, "guest_Voronoi_volume_A3": 10.2, "largest_move_of_the_host_A": 0.33, "guest_Bader_charge_e": -2.16, "above_the_lowest_eV": 0.19}}], "at_the_interface": [{"form": "interstitial, 0.6 Å from the plane", "such_places_per_nm2": 2.72, "r²SCAN": {"nearest_site_of_the_clean_cell_A": 1.59, "guest_to_neighbours_A": {"Si": [1.77, 1.88, 1.94], "Co": [2.03, 2.04]}, "guest_Voronoi_volume_A3": 9.1, "largest_move_of_the_host_A": 0.25, "guest_Bader_charge_e": -2.16, "segregation_energy_eV": -1.97}}, {"form": "interstitial, on the plane", "such_places_per_nm2": 2.72, "r²SCAN": {"nearest_site_of_the_clean_cell_A": 1.46, "guest_to_neighbours_A": {"Si": [1.73, 1.85, 1.95], "Co": [1.92]}, "guest_Voronoi_volume_A3": 9.6, "largest_move_of_the_host_A": 0.43, "guest_Bader_charge_e": -2.16, "segregation_energy_eV": -1.29}}, {"form": "interstitial, on the plane", "such_places_per_nm2": 2.72, "r²SCAN": {"nearest_site_of_the_clean_cell_A": 1.5, "guest_to_neighbours_A": {"Si": [1.78, 1.83, 1.96], "Co": [1.92], "C": [2.37, 2.89]}, "guest_Voronoi_volume_A3": 9.8, "largest_move_of_the_host_A": 0.51, "guest_Bader_charge_e": -2.14, "segregation_energy_eV": -1.11}}, {"form": "interstitial, 0.3 Å from the plane", "such_places_per_nm2": 2.72, "r²SCAN": {"nearest_site_of_the_clean_cell_A": 1.22, "guest_to_neighbours_A": {"Si": [1.67, 1.67], "Co": [1.9]}, "guest_Voronoi_volume_A3": 11.2, "largest_move_of_the_host_A": 0.48, "guest_Bader_charge_e": -2.07, "segregation_energy_eV": -1.06}}, {"form": "interstitial, 0.3 Å from the plane", "such_places_per_nm2": 2.72, "r²SCAN": {"nearest_site_of_the_clean_cell_A": 1.34, "guest_to_neighbours_A": {"Si": [1.65, 1.68], "Co": [1.84]}, "guest_Voronoi_volume_A3": 11.1, "largest_move_of_the_host_A": 0.37, "guest_Bader_charge_e": -2.08, "segregation_energy_eV": -1.01}}], "lowest_form": {"segregation_energy_eV": {"r²SCAN": -1.97, "PBEsol": -1.77, "RPBE": -1.82}, "agreement": "The methods agree on the sign. In r²SCAN, PBEsol and RPBE the interface binds the guest. They span 0.20 eV, or 10% of the largest."}, "cohesion": {"method": "The cell is parted between its two materials by 13 Å of vacuum, with a dipole correction, and relaxed. The change in the work of separation is the guest's energy on the faces less that in its lowest form at the interface (Rice and Wang's measure), so a positive one strengthens it and a negative one embrittles it. This is ideal brittle parting, with no plasticity, and it matters only as far as the guest gathers there. r²SCAN relaxed 7 of the potential's forms on the faces. The two materials stay joined at the cell's second interface.", "lab_check": "This sort missed its lab check, of the sign of a guest's effect on adhesion. With the guest in the lowest form that counted on either face, r²SCAN (in some cases r²SCAN+rVV10) had the right sign in 12 of 13 cases where it lowers a measured adhesion, and in 6 of 11 where it raises one (3 of 11 before we found values on oxides' faces unsound, and stopped counting them). With the guest kept on the wire's face those were 9 of 13 and 9 of 11. Most of the measurements are loose, and a bare face can be far more reactive than a real one.", "doubts": ["Some of these results are doubtful; see the notes after them."], "with_the_guest_on_the_face_of_the_wire": {"form": "added, 0.3 Å beyond the outermost plane of the face of CoSi2, near a site of Co, whose atom it has pushed out", "r²SCAN": {"site_without_the_guest": {"neighbours": "7 Si at a mean 2.29 Å"}, "guest_to_the_pushed_atom_A": 3.39, "guest_off_that_site_A": 1.0, "guest_to_neighbours_A": {"Si": [1.84, 1.84, 1.86]}, "largest_move_of_the_host_but_for_the_pushed_atom_A": 0.41, "guest_Bader_charge_e": -2.18, "change_in_work_function_eV": -0.15}}, "with_the_guest_on_the_face_of_the_other_material": {"form": "added, 1.0 Å beyond the outermost plane of the face of SiC", "r²SCAN": {"guest_to_neighbours_A": {"Si": [1.86, 1.86, 1.86], "C": [2.56, 2.56, 2.56]}, "largest_move_of_the_host_A": 0.27, "guest_Bader_charge_e": -2.13, "change_in_work_function_eV": -0.06, "segregation_energy_eV": -2.38}, "change_in_work_of_separation_eV_per_guest": {"r²SCAN": -0.41, "PBEsol": -0.86, "RPBE": -0.78}}, "notes_on_the_results": {"doubts": ["In r²SCAN, PBEsol and RPBE, on the faces, the cell without the guest is magnetic, and the guest can change its moments."]}}, "structure": {"about": "The lowest form at the interface, relaxed in r²SCAN, in Å, from the guest outwards. The interface is normal to z.", "cell": [[11.276, 0.0, 0.0], [-5.638, 9.765, 0.0], [0.0, 0.0, 22.622]], "atoms": "N 0.00 0.00 0.00; Si 1.59 0.72 -0.26; Si -0.54 -0.23 1.78; Si -0.87 -0.39 -1.69; Co -0.56 1.78 -0.79; Co 1.04 -1.53 -0.84; C 0.65 1.03 2.46; Si -0.96 -2.64 -0.45; Si -2.71 0.94 -0.43; C -0.14 -1.98 2.38; Si 2.41 0.54 1.89; Co -2.77 -1.29 -0.85; Si 0.14 2.74 1.75; C -2.29 0.18 2.37; Si 1.59 -2.46 1.72; Si 3.01 -0.41 -1.84; Si 1.18 2.98 -1.85; Si 1.13 -1.42 -3.25; Si -0.68 1.83 -3.24; Co 3.06 1.85 -1.32; Si -2.82 1.91 1.78; C 2.90 -1.23 2.37; Si 2.96 -2.58 -0.42; Si -1.43 -3.27 1.78; Si -0.62 3.96 -0.42; Si -3.55 -1.09 1.63; Co -0.73 -0.32 -3.99; Si 1.20 -3.62 -1.83; Si -2.50 2.93 -1.80; C -1.57 3.24 2.36; Si -2.65 -1.40 -3.30; Si 0.66 1.01 4.32; Si -0.17 -2.01 4.27; C 3.72 1.76 2.41; Si -2.68 -3.53 -1.85; C 1.51 3.96 2.35; C -3.20 -2.83 2.33; Si -2.35 0.20 4.26; Co -0.74 -4.66 -1.26; Si -4.58 -0.31 -1.86; Si 3.05 1.84 -3.52; Co -4.48 1.89 -1.27; Si 4.95 0.82 -0.53; Si 3.07 3.97 -0.53; C 1.13 -0.75 4.87; Si 1.14 0.72 -4.90; Co 4.80 -1.46 -0.88; Co 3.03 -0.36 -4.09; Si 3.27 3.51 1.78; Co 1.15 2.93 -4.14; Si 4.64 -1.74 1.59; C -1.09 1.49 4.88; C 1.96 -4.25 2.35; Si 2.87 -1.26 4.25; C -1.92 -1.56 4.86; Si -0.74 -2.46 -4.90; Si -1.53 3.24 4.25; Co 1.17 -3.56 -4.11; Si -2.56 0.77 -4.90; Co -2.55 2.94 -4.07; C -4.54 2.45 2.38; C 1.97 2.25 4.90; Co 3.15 -4.72 -0.89; C -5.32 -0.54 2.30; Si -0.73 -4.66 -3.47; Si 3.71 1.75 4.30; Si -4.47 1.86 -3.47; Si -3.23 -2.80 4.22; Si 1.52 3.98 4.25; Co -2.62 -3.56 -4.10; Si -4.52 4.04 -0.53; Si 4.92 -1.42 -3.32; Co -4.49 -0.32 -4.15; C 0.25 -3.77 4.88; Si 3.64 -4.76 1.61; Si -5.84 1.21 1.77; Si 3.04 -2.50 -4.90; Si 1.98 -4.27 4.25; Si 4.92 -3.58 -1.85; Si -0.71 4.02 -4.91; C -4.09 0.70 4.87; C 4.16 -0.02 4.87; Si -0.69 -0.31 -6.37; Si 3.06 -4.66 -3.30; C 5.00 -3.53 2.25; C 3.29 -3.02 4.85; C -0.22 4.49 4.85; Si -4.53 2.46 4.28; Si -4.95 4.22 1.78; Si 1.12 -0.76 6.75; C -3.25 3.73 4.88; Si 4.92 0.75 -4.93; Si -1.10 1.48 6.76; Si 3.03 4.04 -4.93; Si 3.09 -0.29 -6.37; Si 1.19 2.86 -6.42; Si 6.71 -2.46 -0.47; Si -1.93 -1.56 6.74; C -2.80 -4.54 4.88; Si -6.35 2.95 -1.93; Si 5.90 -0.55 4.22; C -0.64 -0.28 7.30; Co 4.93 -3.58 -4.11; Co 1.24 0.66 -7.26; Si 1.09 -3.53 -6.41; Si 1.94 2.25 6.79; Si 5.00 -3.53 4.17; Si -2.62 2.96 -6.35; Co -0.81 -2.46 -7.26; Co -2.48 0.88 -7.26; Si -4.45 4.03 -4.91; Si -2.57 -3.60 -6.37; Si 0.26 -3.77 6.77; Si -4.38 -0.25 -6.43; C 2.38 0.52 7.41; C 0.18 2.73 7.37; Si 4.13 -0.03 6.78; C 1.56 -2.50 7.37; Si -4.11 0.69 6.77; Si 6.74 -4.09 1.61; Si 3.28 -3.03 6.75; Si -0.22 4.48 6.75; Co -6.36 2.94 -4.19; C -2.84 1.94 7.41; Co 3.04 -2.44 -7.21; C -1.46 -3.29 7.40; Co 6.79 -4.60 -0.92; Si 1.10 -1.51 -8.06; C 6.31 -2.30 4.83; Si -0.52 1.84 -8.06; Co -0.75 3.99 -7.23; C -3.66 -1.08 7.37; Si -3.24 3.71 6.78; C -6.26 2.98 4.89; C -6.68 4.74 2.39; Si -2.61 -1.24 -8.05; Si -2.80 -4.53 6.78; Si 6.80 -2.48 -4.91; C 3.27 3.49 7.39; Si 4.93 -3.57 -6.36; Si 3.06 1.84 -8.07; Co 4.98 0.81 -7.26; Co 3.07 4.00 -7.26; C 4.58 -1.78 7.38; Si 6.79 -4.66 -3.32; Si -0.65 -0.29 9.15; Si -6.69 4.74 4.28; Si 4.98 -1.39 -7.68; Si -0.70 -4.61 -8.06; Si -4.41 1.87 -8.06; Co -4.51 4.03 -7.23; Si 3.00 -4.62 -7.69; C -5.85 1.22 7.38; Si 6.30 -2.30 6.74; Si -6.35 2.94 -6.45; C 3.69 -4.78 7.39; Si 2.35 0.57 9.33; Si 1.35 0.49 -9.53; Si 0.12 2.69 9.27; Si -6.27 2.98 6.78; Si 1.55 -2.44 9.27; C -4.97 4.22 7.39; Si -2.32 1.06 -9.53; Si -0.98 -2.41 -9.53; Si -2.88 1.88 9.33; C 0.53 0.98 9.89; Si -1.41 -3.31 9.33; Si -3.61 -1.11 9.27; C -0.14 -1.94 9.89; C -2.33 0.10 9.89; Si 2.90 -2.63 -9.49; Co 6.87 -2.49 -7.23; Si -0.39 3.96 -9.49; C 2.88 -1.17 9.85; Si 3.25 3.49 9.27; C -1.65 3.21 9.85; Si 4.59 -1.77 9.29; Co -0.09 1.85 -10.45; Co 0.92 -1.83 -10.45; C 1.48 3.91 9.82; C -3.17 -2.90 9.85; C 3.70 1.79 9.95; Si 4.97 0.90 -9.51; C 6.73 -4.05 7.38; Si 3.20 4.02 -9.51; Co -2.77 -0.87 -10.45; C 1.92 -4.22 9.82; Co 4.75 -1.40 -9.83; Si -5.87 1.20 9.27; Si -0.65 -0.29 -11.02; Si 3.65 -4.77 9.29; Co 3.07 1.79 -10.50; C -4.62 2.44 9.95; Si -4.48 3.99 -9.51; Si 6.79 -4.71 -7.69; Si -4.96 4.22 9.27; Si 2.96 -0.69 -10.95; Co 3.26 -4.82 -9.83; Co -0.71 -4.54 -10.50; C 5.93 -0.54 9.82; Co -4.31 1.90 -10.50; Si -2.10 3.04 -10.95; Si 1.43 3.46 -11.00; C 4.99 -3.54 9.93; Si -2.80 -3.21 -10.95; Si 1.56 -3.96 -11.00; Si 6.82 -2.19 -9.49; Si -4.93 -0.36 -11.00; Si 6.72 -4.08 9.29; Si 4.99 -3.54 -10.77; Co 6.96 -4.40 -9.83; C -6.66 4.68 9.95; Si -6.29 2.97 -11.12"}, "run_times": ["relaxations with the learned potential PET-MAD, which propose the guest's sites, 4 runs (96 to 212 atoms): 233 to 1,004 s each on 16 vCPUs (AMD EPYC, Intel Xeon).", "r²SCAN relaxation, 18 runs (96 to 213 atoms): 49 to 815 s each on 8 vCPUs (AMD EPYC, Intel Xeon).", "r²SCAN single point, with a search for lower electronic states, in the DFT code, 5 runs (96 to 97 atoms): 340 to 565 s each on 8 vCPUs (AMD EPYC).", "PBEsol stresses of the perfect crystal, for its lattice, in the DFT code (3 atoms): 6 s on 16 vCPUs (AMD EPYC).", "PBEsol single point, with a search for lower electronic states, in the DFT code, 2 runs (96 to 97 atoms): 178 to 275 s each on 8 vCPUs (AMD EPYC).", "RPBE stresses of the perfect crystal, for its lattice, in the DFT code (3 atoms): 6 s on 16 vCPUs (AMD EPYC).", "RPBE single point, with a search for lower electronic states, in the DFT code, 2 runs (96 to 97 atoms): 186 to 225 s each on 8 vCPUs (AMD EPYC).", "r²SCAN single point, with a search for lower electronic states, in the DFT code (212 atoms): 862 s on 16 vCPUs (AMD EPYC).", "r²SCAN single point, with a search for lower electronic states, in the DFT code, 11 runs (212 to 213 atoms): 32 to 103 s each on one H200.", "PBEsol single point, with a search for lower electronic states, in the DFT code, 4 runs (212 to 213 atoms): 31 to 76 s each on one H200.", "PBEsol single point, with a search for lower electronic states, in the DFT code (212 atoms): 506 s on 16 vCPUs (AMD EPYC).", "RPBE single point, with a search for lower electronic states, in the DFT code, 4 runs (212 to 213 atoms): 22 to 53 s each on one H200.", "RPBE single point, with a search for lower electronic states, in the DFT code (212 atoms): 469 s on 16 vCPUs (AMD EPYC).", "r²SCAN relaxation, 3 runs (212 atoms): 497 to 801 s each on 16 vCPUs (AMD EPYC, Intel Xeon).", "r²SCAN relaxation, 11 runs (212 to 213 atoms): 17 to 54 s each on one H200.", "r²SCAN relaxation, 5 runs (212 to 325 atoms): 18 to 36 s each on one H100.", "r²SCAN single point, with a search for lower electronic states, in the DFT code, 4 runs (213 to 325 atoms): 42 to 93 s each on one H100.", "PBEsol single point, with a search for lower electronic states, in the DFT code (213 atoms): 27 s on one H100.", "RPBE single point, with a search for lower electronic states, in the DFT code (213 atoms): 30 s on one H100."]}